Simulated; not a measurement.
{"formula": "Rh2CdGa", "space_group": "P4/mmm", "property": "electric field gradients and quadrupole couplings", "method": {"name": "r²SCAN", "program": "dft", "known_error": "In our tests on 74 crystals, 83 quadrupole couplings of various elements lay typically 10% from the measured ones, and within 25% four times in five, though small ones can be far off."}, "notes": ["The gradients are for atoms at rest. Vzz is the tensor's principal value of largest size. A coupling is the size of eQVzz/h, for the isotope's tabulated quadrupole moment Q (Stone, IAEA, INDC(NDS)-0833, 2021)."], "caution": "Some of these results are doubtful; see the notes after them.", "structure": {"cell": {"a": 3.035, "c": 6.451}, "sites": [["Rh", "2g", 0, 0, 0.2792], ["Cd", "1c", 0.5, 0.5, 0], ["Ga", "1d", 0.5, 0.5, 0.5]], "relaxed_in": "r²SCAN", "starting_structure": "a calculated one from the Open Quantum Materials Database"}, "values": {"sites": {"Rh": {"Vzz_1e21_V_per_m2": 0.97, "asymmetry": 0.0}, "Cd": {"Vzz_1e21_V_per_m2": 1.57, "asymmetry": 0.0}, "Ga": {"Vzz_1e21_V_per_m2": -1.21, "asymmetry": 0.0, "Vzz_axis": "along c", "isotope": "69Ga", "quadrupole_coupling_size_MHz": 4.99, "highest_NQR_line_MHz": 2.5}}}, "ground_state": {"method": "r²SCAN", "program": "dft", "energy_above_hull_meV_per_atom": 0, "magnetic_order": "none"}, "notes_on_the_results": {"notes": ["By Löwdin's projections, Ga's p orbital along the axis of Vzz holds 0.85 electrons, and the two across it 0.72 each on average. These counts move charge from anions to cations, so they compare only between sites with like neighbours, and to about 0.03 electron. In our tests an imbalance of under 0.2 electron followed the gradient poorly.", "At Rh and Cd, a coarser mesh of k-points may change the gradient by up to a quarter, or by 0.04 × 10²¹ V/m² where it is small."]}, "run_times": {"this_property": ["r²SCAN single point with electric field gradients (4 atoms, 16,224 k-points): 19 s on 16 vCPUs (Intel Xeon).", "r²SCAN single point with electric field gradients (4 atoms, 6,498 k-points): 12 s on 4 vCPUs (AMD EPYC).", "r²SCAN single point (4 atoms, 3,388 k-points): 10 s on 4 vCPUs (AMD EPYC).", "Together these used 6.5 vCPU-minutes."]}}